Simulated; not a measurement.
{"formula": "Pt2CuSn", "space_group": "Pmmn", "property": "Mössbauer parameters", "of": {"nucleus": "119Sn"}, "method": {"name": "r²SCAN", "program": "dft", "known_error": "In our tests its isomer shifts missed 27 measured ones by 0.12 mm/s on average, and its splittings were typically a quarter off, and too large for tin(II)."}, "notes": ["The parameters are for atoms at rest. Velocities are for the γ ray of 23.87 keV. The splitting has the sign of eQVzz, for the excited level's tabulated quadrupole moment Q of −132 mb (Stone, IAEA, INDC(NDS)-0833, 2021).", "The isomer shift is against CaSnO₃ or SnO₂, from the density at the nucleus by a straight line that is fitted to the measured shifts of 27 sites. How well it ranks similar crystals hasn't been tested.", "Spin–orbit coupling is left out, which can move the gradients at and beside Pt and Sn. In our tests it moved some heavy elements' by next to nothing, and Bi's in Bi₂Se₃ by over half."], "caution": "The crystal's structure or ground state is in some doubt; see the notes after the results.", "structure": {"origin_choice": 2, "cell": {"a": 4.617, "b": 5.647, "c": 4.782}, "sites": [["Pt", "4e", 0.25, 0.4998, 0.2007], ["Cu", "2a", 0.25, 0.25, 0.7125], ["Sn", "2b", 0.25, 0.75, 0.6944]], "relaxed_in": "r²SCAN", "starting_structure": "a calculated one from the Alexandria database"}, "values": {"sites": {"Sn": {"isomer_shift_mm_per_s": 1.17, "quadrupole_splitting_mm_per_s": -0.25, "Vzz_1e21_V_per_m2": 2.82, "asymmetry": 0.75, "Vzz_axis": "along b (towards a neighbouring Cu)"}}}, "ground_state": {"method": "r²SCAN", "program": "dft", "energy_above_hull_meV_per_atom": 55, "magnetic_order": "none"}, "notes_on_the_results": {"notes": ["By Löwdin's projections, Sn's valence shell holds 1.38 s and 2.91 p electrons, of which the p orbital along the axis of Vzz holds 0.94 electrons, and the two across it 0.99 each on average. These counts move charge from anions to cations, so they compare only between sites with like neighbours, and to about 0.03 electron. In our tests an imbalance of under 0.2 electron followed the gradient poorly. In a few test crystals an s electron was worth about +3.6 mm/s of shift, and a p electron −0.4.", "The remaining notes are on the crystal's structure and ground state.", "Another structure of this formula, one from Alexandria in space group I4/mmm, lies 12 meV per atom below the crystal."]}, "run_times": {"this_property": ["r²SCAN single point with electric field gradients, 2 runs (8 atoms): 14 s (1,440 k-points) and 21 s (3,120 k-points) on 16 vCPUs (AMD EPYC).", "r²SCAN single point (8 atoms, 756 k-points): 41 s on 4 vCPUs (AMD EPYC).", "Together these used 12 vCPU-minutes."]}}